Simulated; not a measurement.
{"material": "amorphous Si₃N₄", "defect": "Ga in place of Si", "method": "These results are calculated by density functional theory, in the hybrid HSE06 unless a key names another functional. The film is modelled by 6 periodic cells, with no surface, which were chosen from 32 for a low energy, a wide gap and few dangling bonds. First learned NEP potentials quenched them from the melt at about 20 K/ps and a chosen density, with springs against gas molecules, and the learned PET-MAD-S 1.6 annealed those. r²SCAN then aged each by keeping whichever of over 100 local disturbances lowered it, and r²SCAN+rVV10 relaxed it to zero stress. Plain r²SCAN then relaxed its atoms once more. Each site is a random Si atom of a cell. The film only relaxes about the defect, and isn't melted or annealed with it, so an impurity that was there during growth may be bonded otherwise. Our plane-wave PAW DFT code relaxed each charge at fixed volume and spin, first in r²SCAN (500 eV) from distorted starts and from the neighbouring charges' structures, and then in HSE06 (450 eV) from the best of those, at Γ. Spin–orbit coupling and zero-point motion are left out. Charged cells have Kumagai and Oba's correction, and vertical levels that of Gake et al., both in our own code, with the film's dielectric constants from perturbation theory in r²SCAN, at Γ in one to three of its cells. A carrier that is trapped away from the defect gets a point charge of its own, even in a neutral cell. Where such a neutral has one pair and no spin, the defect's point charge is shifted by the dipole of the ions' moves. With a distant carrier the correction is rough, and can be off by more than the error stated below.", "known_error": "In our tests, mostly on vacancies, H and main-group guests in oxides and nitrides, a site's thermodynamic level in HSE06 moved by 0.05 eV in VASP at the same structures (root mean square), by 0.2 in a cell four times as large, and by 0.2 with 60% more starts, which moved a mean of six sites by 0.1. Most hardly moved, and a few by 1 eV or more. Those starts moved HSE06's vertical levels by 0.4 eV, and formation energies in both HSE06 and r²SCAN by 0.2, apart from two sites in Si₃N₄. Where we compared them, HSE06's gaps of such cells lay from about 1.5 eV under measured ones (SiO₂ and AlN) to about 1 over (Nb₂O₅), so whether a level near an edge is in a real film's gap isn't settled.", "check_against_measurements": "We found no measured level of an identified defect in an amorphous nitride. In HSE06, eleven vertical levels in amorphous oxides were 0.9 eV from measured absorption, photoemission and detrapping energies (root mean square), which misses our bar of 0.6, though an absorption also has the attraction that these leave out. The error in a change was 1.2 eV, against 2.1 for predicting none. HSE06's thermodynamic levels in two silicate glasses failed against redox potentials in melts: under 80% of pairs were in order, and changes were worse than predicting none. A melt compensates each charge and these cells don't, and the errors follow the defect's charge, by about 1 eV for each unit.", "definitions": "A level is the Fermi level at which two relaxed charges are equal in energy, whatever barrier lies between them. A vertical level keeps the atoms of its first charge, and has no attraction between electron and hole. Each method's edges are its own highest filled and lowest empty levels of the same cell with nothing added. They can be tail states, and they and the film's own traps can lie on the miscoordinated atoms that a fast quench leaves. U is the level at which a charge gains an electron less that at which it loses one. It is given only at sites where every carrier is on or beside the defect, and the spin on the Ga changes in both steps with no bond between anions made or broken, so its mean needn't be the difference of the mean levels. A carrier counts as spread if under about half of it lies in a sphere of 15 atoms' volume. So small a cell can't hold a shallow, hydrogen-like state. A state with no unpaired electron is spin-restricted. Each method has its own state of each charge, which is the lowest that it found before any correction, except that one with a spread carrier has to be 0.7 eV lower to count, and one with a carrier trapped elsewhere 0.5 eV. Charges that weren't tried can be lower, as the film itself can trap further carriers. A bond is any contact within 0.45 Å of the covalent radii's sum that no third atom bridges at over 80°. But two cations, or two anions, that have two N or O neighbours in common count as bonded only if they share a filled orbital near the gap. Formation energies have the Fermi level at the method's own valence edge, and exchange atoms with α-Ga and Si. They leave out what the glass itself gained, where undoing the defect shows a gain. If the Ga held all the change, its formal valence would be the charge plus 4. An atom's spin or share is that in its Voronoi cell. Where a state lists contacts between the film's cations, two that have an N or O neighbour in common appear only if they share a filled orbital near the gap. A real bond can be missing from that list.", "charges_tried": ["0", "−1", "−2", "−3"], "site": "5 of 6", "place_angstrom": [6.94, 5.61, 9.91], "bonds_of_the_Si_that_was_there_in_r2scan": "N at 1.68, N at 1.70, N at 1.70, N at 1.79 Å", "the_host_cells_atoms_by_number_of_bonds_in_r2scan": {"N": {"3": 62, "4": 2}, "Si": {"4": 46, "5": 2}}, "structure_before_relaxing_made_from_the_r2scan_host": {"lattice_angstrom": [[10.525, -0.231, 0.111], [-0.231, 10.888, -0.115], [0.111, -0.115, 10.634]], "positions_angstrom": {"N1": [6.14, 2.13, 5.63], "N2": [4.15, 8.65, 9.41], "N3": [0.0, 9.87, 6.11], "N4": [9.1, 1.1, 1.69], "N5": [2.66, 4.14, 2.03], "N6": [0.7, 3.73, 5.88], "N7": [0.6, 5.98, 2.21], "N8": [2.1, 9.37, 7.78], "N9": [10.3, 8.04, 4.06], "N10": [5.44, 8.87, 4.57], "N11": [0.12, 5.37, 7.87], "N12": [2.52, 6.54, 8.42], "N13": [10.25, 6.74, 10.46], "N14": [2.95, 8.1, 3.12], "N15": [2.86, 10.4, 5.28], "N16": [4.92, 2.4, 8.09], "N17": [0.61, 7.28, 6.35], "N18": [9.26, -0.08, 9.71], "N19": [9.66, 2.34, 9.97], "N20": [4.09, 3.38, 10.2], "N21": [3.01, 10.22, 1.38], "N22": [3.93, 6.18, 0.25], "N23": [1.98, 7.76, 0.43], "N24": [7.97, 9.68, 3.12], "N25": [8.22, 8.2, 5.68], "N26": [0.35, 0.19, 3.72], "N27": [6.12, 10.61, 1.55], "N28": [1.26, 1.12, 6.49], "N29": [5.15, 4.62, 6.05], "N30": [10.47, 2.83, 3.38], "N31": [7.03, 5.16, 3.85], "N32": [1.1, 1.26, 0.99], "N33": [8.49, 5.02, 9.68], "N34": [3.44, 2.35, 5.84], "N35": [2.41, 1.85, 3.49], "N36": [1.78, 5.57, 4.56], "N37": [8.13, 8.81, 0.47], "N38": [6.83, 9.54, 8.66], "N39": [6.42, 5.4, 0.99], "N40": [5.69, 7.95, 1.97], "N41": [5.95, 7.3, 7.39], "N42": [8.55, 3.98, 1.61], "N43": [3.24, 7.78, 5.89], "N44": [8.38, 3.35, 5.62], "N45": [6.32, 7.19, 10.03], "N46": [8.67, 6.76, 2.26], "N47": [4.72, 10.14, 7.23], "N48": [7.15, 2.58, 10.06], "N49": [4.84, 0.74, 3.73], "N50": [4.03, 1.66, 1.36], "N51": [7.44, 1.88, 3.26], "N52": [3.21, 0.65, 9.47], "N53": [7.64, 5.71, 6.67], "N54": [7.04, 10.66, 5.75], "N55": [5.97, 4.81, 8.76], "N56": [2.23, 3.36, 8.13], "N57": [9.67, 5.49, 4.77], "N58": [7.55, 1.21, 7.78], "N59": [4.93, 3.42, 3.47], "N60": [4.44, 6.27, 3.86], "N61": [1.66, 4.91, 10.36], "N62": [8.75, 7.65, 8.43], "N63": [0.15, 9.09, 1.59], "N64": [9.34, 1.27, 5.51], "Si65": [6.0, 5.54, 7.22], "Si66": [1.6, 10.38, 6.49], "Si67": [8.34, 9.19, 9.41], "Si68": [9.95, 9.41, 3.14], "Si69": [3.11, 4.68, 0.42], "Si70": [2.07, 8.8, 1.75], "Si71": [3.39, 1.04, 4.69], "Si72": [2.76, 0.76, 0.57], "Si73": [5.68, 3.25, 9.38], "Si74": [6.44, 10.62, 7.35], "Si75": [1.4, 4.75, 3.05], "Si76": [4.68, 0.23, 2.08], "Si77": [8.56, 3.54, 10.53], "Si78": [7.62, 5.35, 2.2], "Si79": [7.73, 0.42, 2.46], "Si80": [8.31, 1.43, 9.26], "Si81": [0.03, 0.45, 5.46], "Si82": [3.52, 10.02, 8.53], "Si83": [10.05, 1.04, 0.24], "Si84": [0.92, 6.4, 0.55], "Si85": [4.72, 7.88, 3.34], "Si86": [3.43, 2.38, 8.95], "Si87": [5.4, 6.75, 0.8], "Si88": [5.9, 2.08, 3.99], "Si89": [7.67, 7.37, 7.05], "Si90": [4.92, 2.91, 6.47], "Si91": [7.75, 1.63, 6.09], "Si92": [7.14, 9.31, 4.81], "Si93": [3.21, 7.25, 9.87], "Si94": [9.61, 6.15, 8.97], "Si95": [9.91, 2.84, 5.18], "Si96": [3.59, 2.8, 2.58], "Si97": [9.41, 7.81, 1.01], "Si98": [4.15, 9.3, 5.74], "Si99": [8.1, 4.95, 5.23], "Si100": [0.47, 5.53, 5.91], "Si101": [5.34, 4.91, 4.3], "Si102": [8.87, 2.61, 2.54], "Si103": [2.08, 7.7, 7.17], "Si104": [0.91, 1.52, 2.78], "Si105": [9.96, 6.51, 3.39], "Si106": [2.89, 6.87, 4.43], "Si107": [6.92, 9.07, 1.65], "Si108": [1.61, 4.97, 8.63], "Si109": [10.02, 8.13, 5.72], "Si110": [5.72, 8.21, 8.82], "Si111": [1.89, 2.71, 6.55], "Ga112": [6.94, 5.61, 9.91]}}, "gap_in_hse06_ev": 4.1, "gap_in_r2scan_ev": 3.12, "levels": [{"charges": "0/−1", "above_valence_edge_in_hse06_ev": 0.59, "below_conduction_edge_in_hse06_ev": 3.51, "above_valence_edge_in_r2scan_ev": 0.12, "notes_on_hse06": ["Here a carrier lies mainly on the film's atoms beyond the defect's first neighbours at charge 0, in a trap that the film has anyway or that the defect made."]}, {"charges": "−1/−2", "above_valence_edge_in_hse06_ev": 2.89, "below_conduction_edge_in_hse06_ev": 1.21, "above_valence_edge_in_r2scan_ev": 2.21, "notes_on_hse06": ["Here a carrier lies mainly on the film's atoms beyond the defect's first neighbours at charge −2, in a trap that the film has anyway or that the defect made."]}, {"charges": "−2/−3", "above_valence_edge_in_hse06_ev": null, "below_conduction_edge_in_hse06_ev": null, "above_valence_edge_in_r2scan_ev": 3.69, "notes_on_hse06": ["Here there is no value, as our model of point charges can't reliably place the carriers of charge −3."]}], "states_in_hse06": [{"charge": "0", "unpaired_electrons": 1, "carriers": "some trapped elsewhere in the film", "lowest_of_the_charges_tried_at_fermi_levels": "unknown, as one charge has no reliable energy", "formation_energy_in_r2scan_ev": 2.79, "correction_included_in_hse06_ev": 0.1, "bonds_of_the_added_Ga": "N at 1.81, N at 1.86, N at 1.97, N at 1.99 Å", "atoms_with_most_spin": [{"atom": "N54", "spin": 0.7, "from_the_added_atom_angstrom": 6.4, "bonds": "Si at 1.72, Si at 1.74, Si at 2.04 Å"}], "other_minima": [{"uncorrected_energy_over_this_in_hse06_ev": 0.21, "unpaired_electrons": 1}], "unpaired_electrons_tried_in_either_method": [1], "starts": {"HSE06": 3, "r²SCAN": 16}, "largest_force_ev_per_angstrom": 0.034, "relaxed_positions_of_atoms_that_moved_over_0.15_angstrom": {"N4": [9.04, 0.96, 1.63], "N24": [8.1, 9.74, 3.31], "N27": [6.06, 10.47, 1.43], "N30": [10.34, 2.69, 3.36], "N33": [8.64, 4.96, 9.67], "N45": [6.2, 7.53, 10.29], "N51": [7.38, 1.68, 3.19], "Si75": [1.58, 4.89, 3.05], "Si79": [7.72, 0.16, 2.41], "Si87": [5.31, 6.64, 0.92], "Si102": [8.78, 2.45, 2.49], "Si107": [6.52, 8.86, 0.93], "Ga112": [7.03, 5.75, 9.92]}}, {"charge": "−1", "unpaired_electrons": 0, "lowest_of_the_charges_tried_at_fermi_levels": "unknown, as one charge has no reliable energy", "formation_energy_in_r2scan_ev": 2.91, "correction_included_in_hse06_ev": 0.09, "bonds_of_the_added_Ga": "N at 1.81, N at 1.86, N at 1.98, N at 1.99 Å", "unpaired_electrons_tried_in_either_method": [0], "starts": {"HSE06": 1, "r²SCAN": 7}, "largest_force_ev_per_angstrom": 0.028, "relaxed_positions_of_atoms_that_moved_over_0.15_angstrom": {"N24": [8.12, 9.75, 3.33], "N27": [6.08, 10.49, 1.44], "N45": [6.19, 7.54, 10.29], "N51": [7.39, 1.71, 3.2], "Si79": [7.74, 0.18, 2.44], "Si87": [5.3, 6.65, 0.92], "Si107": [6.52, 8.87, 0.94], "Ga112": [7.02, 5.77, 9.92]}}, {"charge": "−2", "unpaired_electrons": 1, "carriers": "some trapped elsewhere in the film", "lowest_of_the_charges_tried_at_fermi_levels": "unknown, as one charge has no reliable energy", "formation_energy_in_r2scan_ev": 5.12, "correction_included_in_hse06_ev": 0.49, "bonds_of_the_added_Ga": "N at 1.81, N at 1.85, N at 1.98, N at 1.99 Å", "atoms_with_most_spin": [{"atom": "Si75", "spin": 0.58, "from_the_added_atom_angstrom": 6.7, "bonds": "N at 1.74, N at 1.77, N at 1.79 Å"}], "unpaired_electrons_tried_in_either_method": [1], "starts": {"HSE06": 3, "r²SCAN": 18}, "largest_force_ev_per_angstrom": 0.007, "relaxed_positions_of_atoms_that_moved_over_0.15_angstrom": {"N4": [8.96, 0.92, 1.58], "N5": [2.84, 4.26, 2.01], "N24": [8.1, 9.72, 3.31], "N27": [6.02, 10.45, 1.41], "N30": [10.19, 2.51, 3.38], "N33": [8.65, 4.95, 9.7], "N36": [1.85, 5.71, 4.67], "N42": [8.46, 3.84, 1.66], "N45": [6.21, 7.53, 10.27], "N51": [7.32, 1.62, 3.19], "Si75": [1.59, 4.82, 3.13], "Si79": [7.69, 0.12, 2.41], "Si87": [5.32, 6.64, 0.91], "Si102": [8.72, 2.39, 2.5], "Si107": [6.52, 8.84, 0.92], "Ga112": [7.04, 5.75, 9.91]}}, {"charge": "−3", "unpaired_electrons": 0, "carriers": "some trapped elsewhere in the film", "lowest_of_the_charges_tried_at_fermi_levels": "unknown, as one charge has no reliable energy", "formation_energy_in_r2scan_ev": 8.81, "bonds_of_the_added_Ga": "N at 1.81, N at 1.85, N at 1.97, N at 2.00 Å", "trapped_pairs": [{"what": "a pair of electrons", "mainly_on": [{"atom": "Si75", "share": 0.46, "from_the_added_atom_angstrom": 6.6, "bonds": "N at 1.83, N at 1.87, N at 1.92 Å"}]}], "other_minima": [{"uncorrected_energy_over_this_in_hse06_ev": 0.05, "unpaired_electrons": 2}], "unpaired_electrons_tried_in_either_method": [0, 2], "starts": {"HSE06": 2, "r²SCAN": 33}, "largest_force_ev_per_angstrom": 0.013, "relaxed_positions_of_atoms_that_moved_over_0.15_angstrom": {"N4": [8.92, 0.91, 1.55], "N5": [2.95, 4.31, 1.99], "N7": [0.76, 6.09, 2.26], "N22": [3.97, 6.17, 0.07], "N24": [8.1, 9.71, 3.32], "N27": [6.01, 10.43, 1.41], "N30": [10.08, 2.39, 3.43], "N33": [8.66, 4.95, 9.72], "N36": [1.85, 5.72, 4.71], "N42": [8.45, 3.83, 1.66], "N45": [6.21, 7.52, 10.27], "N51": [7.28, 1.59, 3.18], "N64": [9.34, 1.25, 5.73], "Si75": [1.52, 4.68, 3.14], "Si79": [7.68, 0.1, 2.4], "Si87": [5.32, 6.63, 0.9], "Si102": [8.68, 2.36, 2.51], "Si107": [6.53, 8.83, 0.92], "Ga112": [7.04, 5.74, 9.91]}}]}